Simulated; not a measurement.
{"formula": "Ca4PuTe5", "space_group": "I4/mmm", "property": "band gap", "method": {"name": "HSE06, without phonons or spin–orbit coupling", "program": "dft"}, "notes": ["HSE06 exaggerates a metal's splitting of the spins, and can make a half-metal of one that really has no such gap, or no moments.", "The calculation keeps the crystal's symmetry, so it could miss a gap that needs orbitals or charges to order, or atoms to pair.", "The remaining notes are on the crystal's structure and ground state.", "A partly filled 5f shell has several states in r²SCAN, and a calculation can end in one that is up to 0.1 eV per atom above the lowest, with another gap and another ranking of the magnetic orders. In our tests, r²SCAN's volumes for metals with moments on plutonium ran from 6% too small to 10% too large.", "The ground state's moments on plutonium are the spins alone, without the orbital moments that spin–orbit coupling brings. The real moments on plutonium, and their order, may be quite different, and in many such metals they vanish.", "DFT can miss strong correlation in the 5f bands of plutonium, so the real states at the Fermi level may be quite different.", "r²SCAN+rVV10 can give a metal moments that are too large, or that the real one lacks, and can choose the wrong order."], "caution": "Some of these results are doubtful; see the notes after them.", "values": {"band_gap_eV": 0.0, "gap_of_one_spin_eV": 2.23}, "structure": {"cell": {"a": 4.48, "c": 31.826}, "sites": [["Ca", "4e", 0, 0, 0.2005], ["Ca", "4e", 0, 0, 0.3997], ["Pu", "2a", 0, 0, 0], ["Te", "2b", 0, 0, 0.5], ["Te", "4e", 0, 0, 0.1009], ["Te", "4e", 0, 0, 0.3001]], "relaxed_in": "r²SCAN+rVV10", "starting_structure": "a calculated one from the Alexandria database"}, "ground_state": {"method": "r²SCAN+rVV10", "program": "dft", "energy_above_hull_meV_per_atom": 12, "band_gap_eV": 0.0, "band_gap_with_spin_orbit_eV": 0.0, "magnetic_order": "ferromagnetic"}, "notes_on_the_results": {"notes": ["The valence and conduction bands overlap, by at least 0.65 eV.", "It is a half-metal in HSE06: the minority spin has a gap of 2.23 eV, with the Fermi level about 2.1 eV above the gap's lower edge.", "In r²SCAN+rVV10 it isn't a half-metal.", "The remaining notes are on the crystal's structure and ground state.", "Spin–orbit coupling takes the ground state's density of states at the Fermi level from 0.17 to 0.58 per eV per atom. So large a change may come from a sharp peak, and is then unreliable."], "on_the_method": {"known_error": "In our tests HSE06 and r²SCAN disagreed on which magnets are half-metals, as on Co₂MnSi and Co₂FeSi, and we have no test of one spin's gap against measurement."}}, "run_times": {"this_property": ["HSE06 single point with band energies (10 atoms, 49 k-points, bands at 5 k-points, spin-polarised): 4.5 min on 16 vCPUs (Intel Xeon).", "PBEsol+U single point, 3 runs (10 atoms, 25 k-points, spin-polarised): 18 to 22 s each on 4 vCPUs (Intel Xeon), summing to 61 s.", "PBEsol+U search for the lowest filling of the orbitals (10 atoms, 25 k-points, spin-polarised, light settings): 2.1 min on 4 vCPUs (Intel Xeon).", "HSE06 single point with band energies, with its SCF unconverged, 2 runs (10 atoms, 49 k-points, bands at 5 k-points, spin-polarised): 72 s to 3.3 min each on 32 vCPUs.", "Together these used 3.8 vCPU-hours."]}}